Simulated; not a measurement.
{"formula": "ZrMn2Ge2", "space_group": "I4/mmm", "property": "orbital make-up of the electronic states", "method": {"name": "r²SCAN, with Löwdin's projections of the states", "program": "our DFT code", "known_error": "In our tests on 61 crystals, our DFT code and VASP agreed within 0.05 eV on a centre and 1 point on a share nine times in ten, but another choice of orbitals often changes a share by 10 to 60% of itself, and typically moves a centre by 0.1 eV, or by 0.3 for an early metal's d and 0.7 for a metal's p."}, "notes": ["Our DFT code projects the states on free atoms' orbitals, made orthogonal by Löwdin's method, and our own script averages over energy, so counts and shares are approximate.", "A shell's centre is the mean energy of the middle 80% of its filled states, over all its element's atoms, and its marks are the means around their 10% and 90% points. Its count includes its share of the bonds, so a formally empty shell has one too.", "Energies are from the Fermi level, and states are counted down to −12 eV, or −17 for Zr 4d, Ge 4s and Ge 4p. A shell may have gaps between its marks, so its centre is a mean and needn't be a level. Weight in a distant band can pull a mark far out, and the centre too.", "Densities of states are of both spins, and are converged to about 5%, except beside narrow peaks and in dips. Those at the Fermi level are averaged over about 0.1 eV, so beside a steep edge they take in its tail.", "The rest of the states lies in shells that aren't named, such as most elements' outer s, or in no orbital, as between the atoms. Most metals' empty p shells aren't projected on, so their neighbours' counts and shares take in part of that weight.", "The remaining notes are on the crystal's structure and ground state.", "r²SCAN can give a metal moments that are too large, or that the real one lacks, and can choose the wrong order."], "values": {"filled_shells": {"Zr 4d": {"electrons_per_atom": 3.1, "centre_eV": -2.37, "lower_mark_eV": -6.9, "upper_mark_eV": -0.4}, "Mn 3d": {"electrons_per_atom": 5.9, "centre_eV": -2.27, "lower_mark_eV": -4.3, "upper_mark_eV": -0.7}, "Ge 4s": {"electrons_per_atom": 1.3, "centre_eV": -9.76, "lower_mark_eV": -11.5, "upper_mark_eV": -5.6}, "Ge 4p": {"electrons_per_atom": 3.1, "centre_eV": -3.84, "lower_mark_eV": -6.8, "upper_mark_eV": -1.5}}, "states_at_the_fermi_level_per_eV_per_atom": 0.47, "mean_states_per_eV_per_atom_in_ranges_from_the_fermi_level": {"−1.5 to 0 eV": 0.71, "−0.3 to 0 eV": 0.43, "0 to 0.3 eV": 0.52, "0 to 1.5 eV": 0.51}, "shares_at_the_fermi_level_percent": {"Mn 3d": 55, "Zr 4d": 29, "Ge 4p": 10, "Ge 4s": 1, "the rest": 6}, "states_at_the_fermi_level_per_eV_per_atom_of_its_element": {"Zr 4d": 0.68, "Mn 3d": 0.65, "Ge 4s": 0.007, "Ge 4p": 0.12}}, "structure": {"cell": {"a": 3.778, "c": 10.968}, "sites": [["Zr", "2a", 0, 0, 0], ["Mn", "4d", 0, 0.5, 0.25], ["Ge", "4e", 0, 0, 0.3893]], "relaxed_in": "r²SCAN", "starting_structure": "a calculated one from the Open Quantum Materials Database"}, "ground_state": {"method": "r²SCAN", "program": "our DFT code", "energy_above_hull_meV_per_atom": 69, "magnetic_order": "ferromagnetic"}, "notes_on_the_results": {"notes": ["Within 1.5 eV of the Fermi level the density of states, per eV and atom and averaged over about 0.1 eV, is highest (1.09) at the lower end of that range. Within 1.5 eV of the Fermi level it is lowest (0.39) at +0.80 eV."]}, "run_times": {"this_property": ["Our DFT code, r²SCAN single point with density of states (5 atoms, 10×10×10 k-mesh, 18×18×18 k-mesh for the density of states, spin-polarised): 26 s on 16 vCPUs (AMD EPYC)."]}}